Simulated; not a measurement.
{"formula": "RhPd3Cu12", "space_group": "P4/mmm", "property": "orbital make-up of the electronic states", "method": {"name": "r²SCAN, with Löwdin's projections of the states", "program": "our DFT code", "known_error": "In our tests on 61 crystals, our DFT code and VASP agreed within 0.05 eV on a centre and 1 point on a share nine times in ten, but another choice of orbitals often changes a share by 10 to 60% of itself, and typically moves a centre by 0.1 eV, or by 0.3 for an early metal's d and 0.7 for a metal's p."}, "notes": ["Our DFT code projects the states on free atoms' orbitals, made orthogonal by Löwdin's method, and our own script averages over energy, so counts and shares are approximate.", "A shell's centre is the mean energy of the middle 80% of its filled states, over all its element's atoms, and its marks are the means around their 10% and 90% points. Its count includes its share of the bonds, so a formally empty shell has one too.", "Energies are from the Fermi level, and states are counted down to −12 eV. A shell may have gaps between its marks, so its centre is a mean and needn't be a level. Weight in a distant band can pull a mark far out, and the centre too.", "Densities of states are of both spins, and are converged to about 5%, except beside narrow peaks and in dips. Those at the Fermi level are averaged over about 0.1 eV, so beside a steep edge they take in its tail."], "caution": "Some of these results are doubtful; see the notes after them.", "values": {"filled_shells": {"Rh 4d": {"electrons_per_atom": 8.7, "centre_eV": -2.09, "lower_mark_eV": -4.6, "upper_mark_eV": -0.3}, "Pd 4d": {"electrons_per_atom": 9.5, "centre_eV": -2.98, "lower_mark_eV": -5.0, "upper_mark_eV": -1.0}, "Cu 3d": {"electrons_per_atom": 9.8, "centre_eV": -2.53, "lower_mark_eV": -4.2, "upper_mark_eV": -1.2}}, "states_at_the_fermi_level_per_eV_per_atom": 0.49, "mean_states_per_eV_per_atom_in_ranges_from_the_fermi_level": {"−1.5 to 0 eV": 1.5, "−0.3 to 0 eV": 0.58, "0 to 0.3 eV": 0.4, "0 to 1.5 eV": 0.24}, "shares_at_the_fermi_level_percent": {"Cu 3d": 34, "Rh 4d": 17, "Pd 4d": 7, "the rest": 42}, "states_at_the_fermi_level_per_eV_per_atom_of_its_element": {"Rh 4d": 1.3, "Pd 4d": 0.2, "Cu 3d": 0.22}}, "structure": {"cell": {"a": 3.66, "c": 14.719}, "sites": [["Rh", "1a", 0, 0, 0], ["Pd", "1b", 0, 0, 0.5], ["Pd", "2g", 0, 0, 0.2495], ["Cu", "1c", 0.5, 0.5, 0], ["Cu", "1d", 0.5, 0.5, 0.5], ["Cu", "2h", 0.5, 0.5, 0.2493], ["Cu", "4i", 0, 0.5, 0.1237], ["Cu", "4i", 0, 0.5, 0.3746]], "relaxed_in": "r²SCAN", "starting_structure": "a calculated one from the Alexandria database"}, "ground_state": {"method": "r²SCAN", "program": "our DFT code", "energy_above_hull_meV_per_atom": 15, "magnetic_order": "none"}, "notes_on_the_results": {"notes": ["Within 1.5 eV of the Fermi level the density of states, per eV and atom and averaged over about 0.1 eV, is highest (3.07) at −1.40 eV. Within 1.5 eV of the Fermi level it is lowest (0.17) at +1.00 eV.", "The rest of the states lies in shells that aren't named, such as most elements' outer s, or in no orbital, as between the atoms. At the Fermi level it is so large that the named shells are a poor description. Most metals' empty p shells aren't projected on, so their neighbours' counts and shares take in part of that weight."]}, "run_times": {"this_property": ["Our DFT code, r²SCAN single point with density of states (16 atoms, 300 k-points, 1,620-point k-mesh for the density of states): 89 s on 16 vCPUs (Intel Xeon)."]}}